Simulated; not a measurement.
{"formula": "Au2Bi3", "space_group": "P2_1/m", "property": "optical response and colour of a metal", "method": {"name": "r²SCAN+rVV10", "program": "dft", "known_error": "In our tests on 21 metals, its reflectance near 633 nm missed the measured one by 4 percentage points in the median, but by 19 to 28 in copper, TiN and AuAl₂, and in an earlier test by 38 in VN."}, "notes": ["The spectrum is that of independent particles, without local fields or spin–orbit coupling. The free electrons' damping isn't calculated, but taken as 0.1 eV. The transitions between bands are smeared by 0.1 eV, and their lifetimes, which would smooth peaks and dips, are left out.", "A reflectance is a flat surface's at normal incidence, and the colour is that of its mirror reflection in daylight. They and ε are means over polarisations. The film is free-standing and has that mean ε, and the sunlight is AM1.5G. The sphere is far smaller than the wavelength, and a value for a range is a mean over photon energy.", "r²SCAN+rVV10 puts the filled d bands of Au too high, so any transitions from them begin too low, in a true metal by some tenths of an eV.", "The lowest plasmon is taken as the first energy at which ε₁ rises through zero with an ε₂ under 2, or under 5 if that zero is sharp. The strongest peak of energy loss can lie far higher. Over 8 eV ε₁ often grazes zero, so the plasmon can be many eV wide, and another zero could have counted. Its energy hasn't been tested against measurement."], "caution": "The crystal's structure or ground state is in some doubt; see the notes after the results.", "values": {"unscreened_plasma_energy_of_free_electrons_eV": 5.26, "least_unscreened_plasma_energy_over_polarisations_eV": 3.98, "polarisation_of_plasmon_and_onset": "in the direction in which the crystal conducts best", "lowest_plasmon_eV": 10.52, "interband_onset_eV": null, "reflectance_percent": {"450 nm": 66, "550 nm": 68, "633 nm": 71, "650 nm": 72}, "permittivity_at_633_nm": {"ε1": -16, "ε2": 20}, "interband_ε2": {"0.5 eV": 125, "0.75 eV": 81, "1 eV": 58, "1.25 eV": 38, "1.5 eV": 29, "2 eV": 19, "3 eV": 11, "5 eV": 5.1}, "plasmonic_quality_−ε1/ε2_at_633_nm": 0.79, "colour_CIELAB": {"L*": 86, "a*": 1, "b*": 2, "C*": 3}, "sunlight_absorbed_by_an_opaque_piece_percent": 27, "daylight_through_a_10_nm_film_percent": 22, "width_of_hyperbolic_range_eV": 0.0, "absorption_of_a_small_sphere_in_water_um2_per_um3": {"400 to 700 nm": 14, "700 to 1350 nm": 2.9}, "mean_interband_ε2_from_800_to_2500_nm": 62}, "structure": {"cell": {"a": 7.431, "b": 4.411, "c": 8.714, "beta": 103.32}, "sites": [["Au", "2e", 0.1602, 0.25, 0.1663], ["Au", "2e", 0.2757, 0.25, 0.5148], ["Bi", "2e", 0.5532, 0.25, 0.3097], ["Bi", "2e", 0.7731, 0.25, 0.0226], ["Bi", "2e", 0.9523, 0.25, 0.6529]], "relaxed_in": "r²SCAN+rVV10", "starting_structure": "a calculated one from the Alexandria database"}, "ground_state": {"method": "r²SCAN+rVV10", "program": "dft", "energy_above_hull_meV_per_atom": 41, "magnetic_order": "none"}, "notes_on_the_results": {"notes": ["The free electrons' plasma energy is 5.26 eV (5.9 at 36° from c, 5.7 along b and 4.0 at 50° from a). The plasmon is given for light polarised in the direction in which the crystal conducts best. With the transitions between bands, the lowest plasmon lies at 10.52 eV, where that polarisation's ε₁ rises through zero and ε₂, with the free electrons' part, is 1.2.", "For light polarised in the direction in which the crystal conducts best, the ε₂ of the transitions between bands is already over 1 at 0.3 eV, the lowest energy that is looked at, so no onset is given. A clear window, in which it stays under 1 just above the plasmon, is looked for only where the plasmon lies under 5 eV.", "At 633 nm, by axis, ε is −22 + 18i at 24° from c, −14 + 18i along b and −11 + 23i at 38° from a. Depending on the polarisation, the reflectance runs from 66 to 78%, a contrast of 12 points.", "The absorption of a small sphere of it in water has no strong, clear peak between 0.5 and 5 eV, but rises to 106 μm² per μm³ by 5 eV. The sphere's plasmon needs ε₁ near −3.5 and a small ε₂.", "The remaining notes are on the crystal's structure and ground state.", "Learned potentials relaxed some other structures of this formula and put them higher, and DFT didn't calculate them, so one may still be lower."]}, "run_times": {"this_property": ["r²SCAN+rVV10 single point with independent-particle optics (10 atoms, 210 k-points, 105-point k-mesh for the optics, 162 bands, k·p interpolation between the k-points): 27 s on 16 vCPUs (AMD EPYC)."]}}